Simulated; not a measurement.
{"formula": "Zr2Ir3Si4", "space_group": "Cmce", "property": "Mössbauer parameters", "of": {"nucleus": "193Ir"}, "method": {"name": "r²SCAN", "program": "dft", "known_error": "These runs use's own PAW data, which differ from the ground state's."}, "notes": ["Spin–orbit coupling is left out, which can move the gradients at and beside Ir. In our tests it moved some heavy elements' by next to nothing, and Bi's in Bi₂Se₃ by over half."], "structure": {"cell": {"a": 5.491, "b": 14.29, "c": 6.962}, "sites": [["Zr", "8f", 0, 0.0981, 0.3997], ["Ir", "4a", 0, 0, 0], ["Ir", "8e", 0.25, 0.2681, 0.25], ["Si", "8e", 0.25, 0.4366, 0.25], ["Si", "8f", 0, 0.1779, 0.0249]], "relaxed_in": "r²SCAN", "starting_structure": "a calculated one from the Alexandria database"}, "values": {"sites": {"Ir1": {"isomer_shift_mm_per_s": 0.39, "quadrupole_splitting_mm_per_s": -1.68, "Vzz_1e21_V_per_m2": -10.5, "asymmetry": 0.49, "Vzz_axis": "at 37° to its shortest bond (to Si)"}, "Ir2": {"isomer_shift_mm_per_s": 0.27, "quadrupole_splitting_mm_per_s": 3.93, "Vzz_1e21_V_per_m2": 24.8, "asymmetry": 0.39, "Vzz_axis": "along c"}}, "mean_isomer_shift_mm_per_s": 0.31}, "ground_state": {"method": "r²SCAN", "program": "dft", "energy_above_hull_meV_per_atom": 14, "magnetic_order": "none"}, "notes_on_the_results": {"notes": ["The parameters are for atoms at rest. Velocities are for the γ ray of 73 keV. The splitting has the sign of eQVzz, for the ground level's tabulated quadrupole moment Q of +751 mb (Stone, IAEA, INDC(NDS)-0833, 2021). A site's number counts its element's sites in the structure's order.", "By Löwdin's projections in the DFT code, Ir1's d orbitals hold 8.10 electrons, and dxy + dx²−y² − (dxz + dyz)/2 − dz² is −0.02, with z along the axis of Vzz; Ir2's d orbitals hold 8.09 electrons, and dxy + dx²−y² − (dxz + dyz)/2 − dz² is −0.09, with z along the axis of Vzz. These counts move charge from anions to cations, so they compare only between sites with like neighbours, and to about 0.03 electron. A positive imbalance makes Vzz more positive, but uneven p orbitals, which aren't counted, often outweigh it.", "The isomer shift is against Ir metal, from the density at the nucleus by a straight line that is fitted to the measured shifts of 7 sites. So few sites make the known error itself unsure, and five of them are complex ions, which we calculated in salts of our own choice."]}, "run_times": {"this_property": ["r²SCAN single point with electric field gradients (18 atoms, 756 k-points): 1.8 min on 4 vCPUs (Intel Xeon).", "r²SCAN single point with electric field gradients on a coarser k-mesh as a check (18 atoms, 320 k-points): 76 s on 4 vCPUs (Intel Xeon).", "r²SCAN single point (18 atoms, 320 k-points): 16 s on 16 vCPUs (AMD EPYC).", "Together these used 17 vCPU-minutes."]}}